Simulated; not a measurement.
{"formula": "YCoGa", "space_group": "Pnma", "property": "magnetic ordering temperature, exchange couplings and magnons", "method": {"name": "r²SCAN linear response, with a classical Monte Carlo", "program": "The DFT code and UppASD 6.0.2"}, "notes": ["The spins are turned slightly, with all the electrons free to relax, and the energy is mapped on E = −Σ J e·e over pairs of unit vectors, so a positive J favours parallel spins.", "The model leaves out anisotropy, which can hold a collinear order against a small gain.", "The Curie–Weiss temperature is much rougher than an ordering temperature, and can have the wrong sign where couplings compete.", "A coupling's neighbours are the number of such pairs that an atom of its first site has, on average.", "The remaining notes are on the crystal's structure and ground state.", "r²SCAN puts the magnetic metals Cr, Fe and Co too low in energy beside many of their compounds, so one that has been made can seem unstable, most of all where that element is among its competing phases.", "A non-collinear magnetic order, of which none was calculated, may be lower.", "r²SCAN can give a metal moments that are too large, or that the real one lacks, and can choose the wrong order."], "caution": "Some of these results are doubtful; see the notes after them.", "values": {"neel_temperature_K": null, "mean_field_temperature_K": null, "curie_weiss_temperature_K": -320, "model_keeps_the_order": false, "magnon_bandwidth_meV": null, "mean_spins_with_what_they_induce_μB": {"Co": 1.19}, "chief_couplings": [{"pair": "Co–Co", "distance_Å": 3.3, "neighbours": 2, "spins": "parallel", "J_meV": 15.6}, {"pair": "Co–Co", "distance_Å": 4.3, "neighbours": 4, "spins": "opposed", "J_meV": -15.0}, {"pair": "Co–Co", "distance_Å": 4.36, "neighbours": 2, "spins": "opposed", "J_meV": -11.9}, {"pair": "Co–Co", "distance_Å": 4.42, "neighbours": 2, "spins": "parallel", "J_meV": -20.7}, {"pair": "Co–Co", "distance_Å": 5.69, "neighbours": 2, "spins": "opposed", "J_meV": -2.0}, {"pair": "Co–Co", "distance_Å": 7.58, "neighbours": 4, "spins": "opposed", "J_meV": 2.6}]}, "structure": {"cell": {"a": 7.214, "b": 4.418, "c": 6.85}, "sites": [["Y", "4c", 0.0206, 0.25, 0.1956], ["Co", "4c", 0.3447, 0.25, 0.9285], ["Ga", "4c", 0.1938, 0.25, 0.6041]], "relaxed_in": "r²SCAN", "starting_structure": "a calculated one from the Materials Project"}, "ground_state": {"method": "r²SCAN", "program": "dft", "energy_above_hull_meV_per_atom": 52, "magnetic_order": "antiferromagnetic"}, "notes_on_the_results": {"notes": ["In this calculation it is a metal.", "All of one atom's couplings add up to: Co +92.8 meV. In such a sum each counts as positive where it favours this order. The model fades them out between 12 and 24 Å, and each sum is of the faded ones, though the chief couplings are given whole. Couplings that aren't listed change these sums markedly. In the model, parallel spins lie 88 meV per spin above this order, with the structure held.", "Cooled in UppASD, the model ends in a spiral or canted state, 10 meV per spin below this order. That gain is 18.3% of the cooled state's energy. In that state the Co–Co pairs at 4.30 Å that are opposed in this order have a mean cosine of −0.43, and the Co–Co pairs at 4.42 Å that are parallel in this order have a mean cosine of −0.62.", "In a classical Monte Carlo (UppASD) the cooled state orders at 300 K, against 438 K in mean field. Since that state isn't the collinear order that was calculated, neither of its temperatures is given as a value. Couplings from small turns may not hold so far from the calculated order, so they suggest only that turning some spins would lower it. Moments this small change their size as they turn, which the model leaves out, so the temperatures may be wrong by a factor of two or more.", "The response is on a k-mesh of 432 points, with a smearing of 0.1 eV.", "A metal's distant couplings converge slowly. In our test on 142 metals of up to 16 atoms, by the force theorem, a k-mesh 1.5 times as fine, with the couplings faded out by 36 Å, changed the mean-field temperature by a median 1%. It changed those stiffnesses and magnon speeds that we would give as values by a median 3%, and one in ten by over 14%, and it reversed the order's stability against small turns in 9 of the metals.", "The remaining notes are on the crystal's structure and ground state.", "Learned potentials relaxed some other structures of this formula and put them higher, and DFT didn't calculate them, so one may still be lower."]}, "run_times": {"this_property": ["r²SCAN single point (12 atoms, 72 k-points, spin-polarised, light settings): 13 s on 4 vCPUs (AMD EPYC).", "r²SCAN single point with exchange couplings (12 atoms, 432 k-points, spin-polarised): 8.7 min on 16 vCPUs (Intel Xeon).", "UppASD, classical Heisenberg Monte Carlo temperature scan with the model's ground state (4 spins and 2,116 couplings per cell, supercells of some thousands of spins): 9.8 min on 2 vCPUs (AMD EPYC).", "Together these used 2.7 vCPU-hours."]}}